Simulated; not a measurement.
{"formula": "MgGa2S4", "space_group": "I-4", "property": "electronic permittivity and Born charges", "method": {"name": "HSE06 perturbation theory, with the ions held, on the structure from r²SCAN", "program": "dft", "known_error": "In our tests of HSE06 on 19 crystals without moments, the electronic permittivity was typically 2% from the measured one, and at worst 35% too low."}, "notes": ["The indices and the reflectance, at normal incidence, hold well below the gap and above the vibrations, and the polarisability is by Clausius and Mossotti's relation. A single permittivity is a mean over directions, and the single index and the reflectance follow from the mean electronic permittivity. The principal indices are listed lowest first, and the birefringence is their spread.", "Tensors have x along a and y in the plane of a and b, and a Born tensor is that of the atom at its site's listed position, with a row for each direction of the field. An element's sites are numbered in the structure's order.", "The structure's stability wasn't tested in HSE06.", "The remaining notes are on the crystal's structure and ground state.", "The gap in r²SCAN is typically 20 to 30% too narrow, by our tests."], "caution": "Some of these results are doubtful; see the notes after them.", "values": {"electronic_permittivity": 4.69, "refractive_index": 2.17, "principal_refractive_indices": [2.149, 2.149, 2.197], "birefringence": 0.047, "reflectance_below_the_gap": 0.136, "electronic_polarisability_Å3_per_formula_unit": 20.5, "electronic_permittivity_tensor": [[4.62, 0, 0], [0, 4.62, 0], [0, 0, 4.83]], "born_charges_e": [{"site": "Mg", "mean": 2.04, "tensor": [[2.17, 0.27, 0], [-0.27, 2.17, 0], [0, 0, 1.77]]}, {"site": "Ga1", "mean": 2.65, "tensor": [[2.6, -0.56, 0], [0.56, 2.6, 0], [0, 0, 2.77]]}, {"site": "Ga2", "mean": 2.6, "tensor": [[2.44, 0.41, 0], [-0.41, 2.44, 0], [0, 0, 2.92]]}, {"site": "S", "mean": -1.82, "tensor": [[-1.63, -0.3, -0.28], [-0.24, -1.97, 0.57], [-0.23, 0.56, -1.86]]}]}, "structure": {"cell": {"a": 5.519, "c": 10.216}, "sites": [["Mg", "2a", 0, 0, 0], ["Ga", "2b", 0, 0, 0.5], ["Ga", "2c", 0, 0.5, 0.25], ["S", "8g", 0.2345, 0.239, 0.3682]], "relaxed_in": "r²SCAN", "starting_structure": "a calculated one from the Alexandria database"}, "ground_state": {"method": "r²SCAN", "program": "dft", "energy_above_hull_meV_per_atom": 6, "magnetic_order": "none"}, "notes_on_the_results": {"notes": ["Those differ slightly, which adds to the error of any difference between the runs, and can by itself fail a check.", "The field's first k-mesh was too coarse, so HSE06's response is from a finer one.", "The remaining notes are on the crystal's structure and ground state.", "The crystal lies 6 meV per atom above another structure of this formula, one from the Materials Project in space group C2/c."]}, "run_times": {"this_property": ["HSE06 single point (7 atoms, 16 k-points): 11 s on 16 vCPUs (Intel Xeon).", "HSE06 DFPT permittivity and Born charges with their ground state (7 atoms, 16 k-points): 94 s on 16 vCPUs (Intel Xeon).", "HSE06 DFPT permittivity and Born charges with their ground state (7 atoms, 75 k-points, further k-points of its own for the field's response): 61 s on 16 vCPUs (Intel Xeon).", "Together these used 44 vCPU-minutes."]}}